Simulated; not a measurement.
{"formula": "Rh3Sn", "space_group": "P6_3/mmc", "property": "plasma frequency and Fermi velocity", "method": {"name": "r²SCAN", "program": "The DFT code and BoltzTraP2 26.3.1", "known_error": "In our tests on 28 metals, its plasma frequencies missed the measured ones by 13% in the median and were mostly too high, most of all in the magnets Fe and FeSn, at 1.7 and 2.6 times the measured."}, "notes": ["BoltzTraP2 interpolated the bands from 152 irreducible k-points. The sums over the Fermi surface are at 300 K, without spin–orbit coupling. The plasma frequency is Drude's, unscreened. All electrons are taken to have one mean free path λ, which isn't calculated. Correlations that make electrons heavier are left out."], "caution": "The crystal's structure or ground state is in some doubt; see the notes after the results.", "values": {"plasma_frequency_eV": 3.9, "rms_fermi_velocity_1e5_m_per_s": 3.24, "resistivity_times_mean_free_path_1e-16_ohm_m2": 12.2, "lowest_plasma_frequency_eV": 3.25, "highest_plasma_frequency_eV": 4.95, "resistivity_times_mean_free_path_along_best_axis_1e-16_ohm_m2": 7.41, "resistivity_times_mean_free_path_along_worst_axis_1e-16_ohm_m2": 17.9}, "structure": {"cell": {"a": 5.593, "c": 4.463}, "sites": [["Rh", "6h", 0.8371, 0.6742, 0.25], ["Sn", "2c", "1/3", "2/3", 0.25]], "relaxed_in": "r²SCAN", "starting_structure": "a calculated one from the Materials Project"}, "ground_state": {"method": "r²SCAN", "program": "dft", "energy_above_hull_meV_per_atom": 21, "magnetic_order": "none"}, "notes_on_the_results": {"notes": ["The plasma frequency is 3.25 eV in the ab plane and 4.95 along c, with a root mean square of 3.90. On their own k-mesh, these sums have 0.84 states per eV and atom at the Fermi level.", "The resistivity times λ is 17.9 × 10⁻¹⁶ Ω m² in the ab plane and 7.41 along c, with a harmonic mean of 12.2.", "The remaining notes are on the crystal's structure and ground state.", "The crystal lies 21 meV per atom above another structure of this formula, one from our own calculations in space group I4/mmm."]}, "run_times": {"this_property": ["r²SCAN single point with band energies, 2 runs (8 atoms, 441 k-points): 15 s (bands at 72 k-points) and 17 s (bands at 152 k-points) on 4 vCPUs (Intel Xeon).", "r²SCAN single point with band energies (8 atoms, 441 k-points, bands at 320 k-points): 24 s on 16 vCPUs (Intel Xeon).", "BoltzTraP2, band interpolation and Boltzmann transport, 2 runs (8 atoms): 3 s (6 bands, 72 irreducible k-points) and 3 s (8 bands, 152 irreducible k-points) on 4 vCPUs (AMD EPYC).", "Together these used 8.9 vCPU-minutes."]}}